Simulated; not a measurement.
{"formula": "KLaMnTe3", "space_group": "Cmcm", "property": "relaxed structure and formation energy", "method": {"name": "r²SCAN+rVV10", "program": "dft"}, "notes": ["A learned potential took the relaxation's first steps, and DFT finished it. No distortion of lower symmetry was looked for, except any that an order of spins or orbitals brings, so the crystal may be unstable against one.", "The values with spin–orbit coupling rest on a further run, with no atom moved and the spins started along c. All the others leave it out.", "The hull is built from a list of measured and predicted phases of these elements, in the same method. Most of those were relaxed by a learned potential and then loosely by DFT, which in a few left the potential's cell as it was.", "In our tests the cohesive energies of 22 transition metals missed by 0.4 eV per atom on average, and a compound carries its elements' errors in proportion.", "A label such as Te1 counts that element's sites, in the structure's order.", "Its gap is called direct or indirect in the zone of the magnetic cell, which is twice as large as the crystal's primitive cell and folds its bands.", "Without a U, the gap in r²SCAN+rVV10 of a compound with moments on an open d shell can be several times too narrow.", "With spin–orbit coupling a gap in r²SCAN+rVV10 is usually too narrow, so it needn't be nearer the real one than the gap without.", "r²SCAN+rVV10 can choose the wrong magnetic order, or give one to a crystal that really has none."], "caution": "Some of these results are doubtful; see the notes after them.", "values": {"formation_energy_eV_per_atom": -1.337, "energy_above_hull_meV_per_atom": 19, "cohesive_energy_eV_per_atom": 4.02, "band_gap_eV": 1.76, "gap_is_direct": false, "least_direct_gap_eV": 1.82, "density_g_per_cm3": 4.81, "volume_Å3_per_atom": 35.4, "magnetic_order": "antiferromagnetic", "kind_of_order_is_decided_in_this_method": true, "net_moment_μB_per_formula_unit": 0.0, "formation_energy_with_spin_orbit_eV_per_atom": -1.33, "band_gap_with_spin_orbit_eV": 1.65, "dimensions_of_bonding": 3, "is_polar": false, "nearest_neighbours_Å": {"Mn–Te": 2.7, "La–Te": 3.21, "K–Te": 3.55}, "neighbours": {"K": "8 Te (2 at 3.55, 4 at 3.61 and 2 at 4.26 Å) and 2 Mn at 3.99 Å [1 more Te at 4.88 Å]", "La": "6 Te (4 at 3.21 and 2 at 3.24 Å) [LaTe₆ octahedron]", "Mn": "4 Te (2 at 2.70 and 2 at 2.79 Å) [MnTe₄ tetrahedron]", "Te1": "2 Mn at 2.79 Å (110° apart), 2 La at 3.24 Å and 2 K at 3.55 Å", "Te2": "1 Mn at 2.70 Å, 2 La at 3.21 Å and 3 K (2 at 3.61 and 1 at 4.26 Å)"}, "shortest_distances_of_other_pairs_Å": {"La–Mn": 3.85}, "lowest_mixture_of_other_formulas": [{"formula": "K2Mn3Te4", "space_group": "Ibam", "share_of_atoms": 0.5, "formation_energy_eV_per_atom": -0.887, "structure_is_by_analogy": true}, {"formula": "KLa5Te8", "space_group": "I-4", "share_of_atoms": 0.389, "formation_energy_eV_per_atom": -1.848, "structure_is_from": "Alexandria"}, {"formula": "KLaTe2", "space_group": "R-3m", "share_of_atoms": 0.111, "formation_energy_eV_per_atom": -1.745, "structure_is_from": "the Materials Project"}], "energy_above_that_mixture_meV_per_atom": 19}, "structure": {"cell": {"a": 4.569, "b": 15.204, "c": 12.228}, "sites": [["K", "4c", 0, 0.2506, 0.25], ["La", "4a", 0, 0, 0], ["Mn", "4c", 0, 0.5353, 0.25], ["Te", "4c", 0, 0.9296, 0.25], ["Te", "8f", 0, 0.3623, 0.5697]], "relaxed_in": "r²SCAN+rVV10", "before_relaxation": {"source": "a calculated one from the Open Quantum Materials Database", "space_group": "Cmcm", "cell": {"a": 4.571, "b": 15.657, "c": 12.244}, "sites": [["K", "4c", 0, 0.251, 0.25], ["La", "4a", 0, 0, 0], ["Mn", "4c", 0, 0.536, 0.25], ["Te", "4c", 0, 0.9316, 0.25], ["Te", "8f", 0, 0.3652, 0.5703]]}}, "notes_on_the_results": {"notes": ["Through its 6 Te, La shares edges with 2 La and 4 Mn, and corners with 2 La (La–Te–La 141°). Through its 4 Te, Mn shares edges with 4 La, and corners with 2 Mn (Mn–Te–Mn 110°). That count leaves out K.", "The formation energy is relative to bcc K, double hcp La, antiferromagnetic δ-Mn (lower in r²SCAN+rVV10 than its usual form) and trigonal Te.", "Another structure of this formula, one from OQMD in space group Pnma, lies 1 meV per atom below the crystal, which counts as a tie, and has nearly the same volume.", "Its band edges weren't searched for again with spin–orbit coupling, so its gap with that may be too wide."], "on_the_method": {"known_error": "On compounds with a large volume per atom in our tests, it missed measured formation enthalpies by 0.06 eV per atom and volumes by 1.7% on average. Its competing phases and elements may have used any of our builds. Put on one zero, their energies agreed within 0.13 meV per atom in nine of ten, but about one magnetic run in fifty ended in another state."}}, "run_times": {"relaxation_and_ground_state": ["The learned potential PET-OMat, first guess at the structure, which DFT may not use (12 atoms): 10 s on 4 vCPUs (AMD EPYC).", "r²SCAN+rVV10 single point, 8 runs (spin-polarised): from 25 s (12 atoms, 24 k-points) to 44 s (24 atoms, 10 k-points, light settings) on 4 vCPUs (Intel Xeon), summing to 4.3 min.", "r²SCAN+rVV10 single point, 5 runs (24 atoms, spin-polarised, light settings): from 7 s to 14 s (both of those: 12 k-points) on 16 vCPUs, summing to 54 s.", "r²SCAN+rVV10 relaxation, 4 runs (spin-polarised): from 23 s (12 atoms, 96 k-points, 2 steps) to 57 s (24 atoms, 48 k-points, 2 steps) on 16 vCPUs, summing to 2.4 min.", "r²SCAN+rVV10 single point with band energies, 5 runs (24 atoms, spin-polarised): from 63 s (8 k-points, bands at 14 k-points) to 3.1 min (48 k-points, bands at 63 k-points) on 16 vCPUs (Intel Xeon), summing to 8.2 min.", "r²SCAN+rVV10+SOC single point with band energies (24 atoms, 8 k-points, bands at 14 k-points): 96 s on 16 vCPUs (Intel Xeon).", "Together these used 3.8 vCPU-hours."]}}